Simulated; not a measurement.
{"formula": "BaSr2FeO5", "space_group": "Immm", "property": "lattice thermal conductivity", "of": {"temperature_K": 300}, "method": {"name": "harmonic phonons by finite displacements in r²SCAN+U", "program": "Our DFT code for the forces and phonopy 4.13 for the interpolation, with our own scripts for the force constants and sums", "known_error": "In our tests of r²SCAN, 11 of 136 crystals with a measured structure had an imaginary mode, and in 7 crystals whose lowest mode was at 20i to 73i cm⁻¹, VASP's lay within 9 cm⁻¹ of it."}, "notes": ["The electrons are smeared by 0.15 eV, which weakens any anomaly that comes from the Fermi surface.", "r²SCAN can invent an imaginary mode in a magnetic metal: in our test it gave a stable ferromagnet (hcp Co) a large one, in two programs.", "The k-points can move a metal's low modes far: in our tests a denser mesh raised one by half in one metal, and made a large imaginary one real in another.", "Wavevectors q are in the reciprocal axes of the conventional cell.", "The remaining notes are on the crystal's structure and ground state.", "r²SCAN+U can choose the wrong magnetic order, or give one to a crystal that really has none."], "caution": "Some of these results are doubtful; see the notes after them.", "structure": {"cell": {"a": 3.848, "b": 5.944, "c": 11.715}, "sites": [["Ba", "2a", 0, 0, 0], ["Sr", "4j", 0.5, 0, 0.2891], ["Fe", "2c", 0.5, 0.5, 0], ["O", "2d", 0.5, 0, 0.5], ["O", "8l", 0, 0.2322, 0.3758]], "relaxed_in": "r²SCAN+U (U = 2.5 eV on Fe)", "starting_structure": "a calculated one from the Alexandria database"}, "values": {"conductivity_W_per_m_K": null}, "ground_state": {"method": "r²SCAN+U", "program": "our DFT code", "energy_above_hull_meV_per_atom": 39, "magnetic_order": "ferromagnetic"}, "notes_on_the_results": {"notes": ["No conductivity was calculated, since the Boltzmann equation needs every phonon to be real.", "The imaginary modes weren't calculated again with more k-points, although too few can make one where the bands are steep.", "There are imaginary modes at 3 of the 5 wavevectors that were calculated. The lowest calculated mode is 259i cm⁻¹ at q = (1/2, 1/2, 0). It has 89% of its kinetic energy on O and 11% on Sr. O moves furthest. So the crystal, as calculated, would distort at 0 K.", "The remaining notes are on the crystal's structure and ground state.", "The crystal comes out as a metal with its U, which suits insulators: a U favours moments, and an order of charges or orbitals that would open a gap can be missed."]}, "run_times": {"this_property": ["Our DFT code, r²SCAN+U single point, 46 runs (spin-polarised): from 14 s (9 atoms, 480 k-points) to 76 s (18 atoms, 240 k-points) on 16 vCPUs (AMD EPYC), summing to 40 min.", "phonopy, phonon spectrum and thermal properties from given force constants (9 atoms): 2 s on 4 vCPUs (AMD EPYC).", "phonopy, phonon density of states from given force constants (9 atoms): 2 s on 4 vCPUs (AMD EPYC).", "Together these used 11 vCPU-hours."]}}